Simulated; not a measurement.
{"formula": "K2ReF8", "space_group": "Pnma", "property": "band gap and magnetic moments under pressure", "method": {"name": "r²SCAN, from cells of slightly less and more volume with the shape and atoms relaxed, at 0 K", "program": "dft", "known_error": "In our tests of r²SCAN on nine mostly stiff crystals without moments, the gap's dE/d ln V was on average 1.0 eV from the measured one and its dE/dP 7 meV per GPa, though a soft crystal's error per GPa can be many times that, and those tests say nothing of a magnet's slopes."}, "notes": ["The slopes leave out spin–orbit coupling, which can change them.", "The remaining notes are on the crystal's structure and ground state.", "The magnetic orders were compared without spin–orbit coupling, which is strong on Re, and can change which is lowest.", "r²SCAN can choose the wrong magnetic order, or give one to a crystal that really has none."], "caution": "Some of these results are doubtful; see the notes after them.", "values": {"gap_slope_with_pressure_meV_per_GPa": -12.0, "gap_slope_with_log_volume_eV": 0.32, "least_direct_gap_slope_with_log_volume_eV": 0.1, "log_moment_slope_with_log_volume": 0.02, "hydrostatic_bulk_modulus_GPa": 27.1}, "structure": {"cell": {"a": 8.622, "b": 5.846, "c": 12.44}, "sites": [["K", "4c", 0.0519, 0.25, 0.2103], ["K", "4c", 0.17, 0.25, 0.56], ["Re", "4c", 0.2148, 0.25, 0.8778], ["F", "4c", -0.0022, 0.25, 0.839], ["F", "4c", 0.2657, 0.25, 0.0309], ["F", "8d", 0.1047, 0.549, 0.3872], ["F", "8d", 0.1303, 0.5264, 0.9352], ["F", "8d", 0.2064, 0.0484, 0.7526]], "relaxed_in": "r²SCAN", "starting_structure": "a measured one from the Crystallography Open Database"}, "ground_state": {"method": "r²SCAN", "program": "dft", "energy_above_hull_meV_per_atom": 0, "band_gap_eV": 1.8, "band_gap_with_spin_orbit_eV": 1.73, "magnetic_order": "ferromagnetic", "kind_of_order_is_decided_in_this_method": false}, "notes_on_the_results": {"notes": ["With 2% less and more volume (steps of 0.02 in ln V), and the shape and atoms relaxed, in the same magnetic order, the pressure changes by +0.58 and −0.50 GPa, which is a bulk modulus of 27.1 GPa. Each 1% of volume changes a by 0.46%, b by 0.28% and c by 0.26%.", "The r²SCAN gap changes by −7 meV when squeezed and by +6 meV when stretched, so dE/d ln V is 0.32 eV and dE/dP is −12.0 meV per GPa.", "The least direct gap changes by −1 meV when squeezed and by +3 meV when stretched, so its dE/d ln V is 0.10 eV and its dE/dP is −3.5 meV per GPa. The two sides differ, so that slope is rough.", "The integral of the spin density's size, which is 0.10 μB per atom, changes by −0.04% when squeezed and by +0.04% when stretched, so d ln m/d ln V is 0.02. The net moment doesn't change.", "A slope of under 1 eV in the volume is within the method's error, so even its sign is unsure.", "The remaining notes are on the crystal's structure and ground state.", "The magnetic order is undecided, since the lowest states are too close to rank with confidence.", "The gap depends on the order: in r²SCAN and on the same k-points, another state, with opposed spins and no net moment, has a gap that is 0.07 eV wider.", "Without a U, the gap in r²SCAN of a compound with moments on an open d shell can be several times too narrow."]}, "run_times": {"this_property": ["r²SCAN relaxation in a fixed cell, 8 runs (44 atoms, 105 k-points, spin-polarised): from 41 s (1 step) to 3.2 min (5 steps) on 16 vCPUs, summing to 14 min.", "r²SCAN single point with band energies, 3 runs (44 atoms, 105 k-points, bands at 31 k-points, spin-polarised): 33 s to 3.1 min each on 16 vCPUs, summing to 4.4 min.", "Together these used 5.0 vCPU-hours."]}}